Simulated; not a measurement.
{"formula": "Ra2HfSnO6", "space_group": "Fm-3m", "property": "Mössbauer parameters", "of": {"nucleus": "119Sn"}, "method": {"name": "r²SCAN", "program": "dft", "known_error": "In our tests its isomer shifts missed 27 measured ones by 0.12 mm/s on average, and its splittings were typically a quarter off, and too large for tin(II)."}, "notes": ["The parameters are for atoms at rest. Velocities are for the γ ray of 23.87 keV.", "The isomer shift is against CaSnO₃ or SnO₂, from the density at the nucleus by a straight line that is fitted to the measured shifts of 27 sites. How well it ranks similar crystals hasn't been tested.", "The values leave out spin–orbit coupling.", "The remaining notes are on the crystal's structure and ground state.", "Nearly all the compounds of Ra from which the hull is built are copies of like elements' compounds, so a missing competing phase is likelier than usual.", "The gap in r²SCAN is typically 20 to 30% too narrow, by our tests."], "values": {"sites": {"Sn": {"isomer_shift_mm_per_s": 0.1, "quadrupole_splitting_mm_per_s": 0}}}, "structure": {"cell": {"a": 8.394}, "sites": [["Ra", "8c", 0.25, 0.25, 0.25], ["Hf", "4a", 0, 0, 0], ["Sn", "4b", 0.5, 0.5, 0.5], ["O", "24e", 0.2502, 0, 0]], "relaxed_in": "r²SCAN", "starting_structure": "a guess, made by putting other elements into another crystal's structure, with its cell estimated from like compounds, by learned potentials and a fit to DFT's volumes"}, "ground_state": {"method": "r²SCAN", "program": "dft", "energy_above_hull_meV_per_atom": 0, "magnetic_order": "none"}, "notes_on_the_results": {"notes": ["By Löwdin's projections, Sn's valence shell holds 0.76 s and 1.49 p electrons. These counts move charge from anions to cations, so they compare only between sites with like neighbours, and to about 0.03 electron. In a few test crystals an s electron was worth about +3.6 mm/s of shift, and a p electron −0.4."]}, "run_times": {"this_property": ["r²SCAN single point with electric field gradients (10 atoms, 7×7×7 k-mesh): 13 s on 4 vCPUs (Intel Xeon).", "r²SCAN single point (10 atoms, 7×7×7 k-mesh): 13 s on 4 vCPUs (Intel Xeon).", "Together these used 1.7 vCPU-minutes."]}}